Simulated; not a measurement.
{"material": "amorphous Ca₂Nb₂O₇ on Si", "family": "amorphous insulators on silicon, germanium and other cubic channels", "design": {"channel": "Si", "host": "Ca", "guest": "Nb", "share": 0.5, "nitrogen": 0}, "what": "one cell of amorphous Ca₂Nb₂O₇", "formula": "Ca18Nb18O63", "method": "Quenched from the melt with the learned potential PET-MAD, which also gave the vibrations, and relaxed with its cell in r²SCAN (our DFT code). The gap with vibrations is from one snapshot, so its difference from the gap at rest is noisy. A gap is at Γ. It passes over one filled level for every 20 anions, and up to as many empty ones that are spread over fewer than ten atoms. The number of empty levels that are passed over is 0 in r²SCAN, 0 in HSE06, and in dielectric-dependent PBE0 0 at rest and 1 in the snapshot. So those four gaps may not all end on the same level. With no empty level passed over in each, and the same filled ones, the gaps would be 4.09, 5.16, 6.11 and 5.59 eV. Our DFT code is version 0.2.0, and VASP is version 6.6.1, in our patched build r10. PET-MAD gives forces in two ways, as the gradient of its energy and by a quicker direct prediction, which needn't agree with it. This cell was quenched with the gradient, and the glasses in the method's own check against measurements with the direct forces. The optical permittivity is from r²SCAN in VASP.", "check_against_measurements": {"summary": "This method failed its check, against internal photoemission from one group on 12 channels and photoemission from seven groups on silicon. Between channels, a change in the insulator's conduction edge over the channel's valence edge was 0.68 eV off (root mean square), where 0.5 was allowed and predicting no change gives 0.70. A change of insulator was 0.69 eV off for electrons, against 0.64, and 0.87 for holes, against 0.92. Without silica, both were about twice as far off as predicting no change. Against internal photoemission, the conduction edges of insulators other than silica lay 0.5 eV too low on silicon, on average, and 0.5 eV too high on germanium. Barriers for holes were 0.7 eV too high on average, and Al₂O₃'s and HfO₂'s on silicon 0.9 to 2.3 eV too high. Nine of the alloy channels weren't compared, SiGe among them. The channel's gap, which the barrier for electrons subtracts, is unchecked, as are the density, the permittivity and the bonds.", "properties": {}}, "caveats": ["By our own rule, a cell is partly crystallised if its cations' strongest Bragg peak is over half a perfect crystal's. Glassy ones have 0.15 to 0.4 of it, and some lie between.", "The hybrid's gaps of these glasses can miss those of real films by about 2 eV either way. Silica's is 9.9 eV against a measured 8.9 (Afanas'ev and Stesmans, 2000)."], "quench_ps": 14.1, "partly_crystallised": false, "density_g_cm3": 3.796, "optical_permittivity_zz": 3.705, "gap_ev": {"r2scan": 4.092, "hse06": 5.158, "dielectric_dependent_pbe0": 6.111, "dielectric_dependent_pbe0_with_vibrations": 5.838}, "cations": {"Ca": {"anions_around": 6.167, "median_bond_angstrom": 2.372}, "Nb": {"anions_around": 5.333, "median_bond_angstrom": 1.939}}, "largest_force_left_ev_angstrom": 0.018, "structure_from_learned_potential": {"lattice_angstrom": [[11.423, 0.0, 0.0], [0.0, 11.423, 0.0], [0.0, 0.0, 11.423]], "sites_fractional": [["Nb", 0.1943, 0.2587, 0.7196], ["Nb", 0.0698, 0.0169, 0.6872], ["O", 0.7478, 0.5356, 0.4228], ["Ca", 0.4916, 0.2383, 0.6203], ["Ca", 0.5871, 0.0477, 0.1228], ["O", 0.5737, 0.3308, 0.847], ["Nb", 0.3176, 0.9698, 0.5418], ["Ca", 0.5701, 0.9443, 0.652], ["O", 0.4667, 0.4278, 0.2797], ["O", 0.5515, 0.4455, 0.6423], ["Nb", 0.5531, 0.5556, 0.1575], ["O", 0.3295, 0.2708, 0.4283], ["O", 0.1347, 0.571, 0.3233], ["Ca", 0.0469, 0.0441, 0.9913], ["O", 0.1362, 0.0965, 0.1872], ["O", 0.3743, 0.8342, 0.4726], ["O", 0.3456, 0.4805, 0.8218], ["Nb", 0.8244, 0.8925, 0.2043], ["O", 0.8056, 0.2956, 0.3646], ["O", 0.35, 0.7564, 0.9512], ["Ca", 0.8243, 0.6727, 0.73], ["Nb", 0.2515, 0.9682, 0.2323], ["O", 0.6245, 0.1196, 0.7363], ["O", 0.1146, 0.7543, 0.9163], ["O", 0.1858, 0.6154, 0.7017], ["O", 0.8814, 0.948, 0.0598], ["O", 0.2318, 0.3774, 0.6235], ["O", 0.1535, 0.8991, 0.6076], ["Ca", 0.8069, 0.6061, 0.0452], ["O", 0.9701, 0.2443, 0.017], ["Nb", 0.626, 0.1791, 0.8974], ["O", 0.346, 0.5407, 0.5004], ["Ca", 0.4931, 0.621, 0.8945], ["O", 0.668, 0.9899, 0.9311], ["Ca", 0.9247, 0.6357, 0.3636], ["Nb", 0.4463, 0.2747, 0.3248], ["Nb", 0.1992, 0.2408, 0.1278], ["Nb", 0.6995, 0.1651, 0.3797], ["O", 0.7413, 0.3031, 0.5952], ["Ca", 0.1786, 0.4081, 0.4403], ["O", 0.9376, 0.4769, 0.9183], ["O", 0.8188, 0.4938, 0.6556], ["Nb", 0.8014, 0.9108, 0.8793], ["Nb", 0.6827, 0.4216, 0.7364], ["Ca", 0.3031, 0.6772, 0.3619], ["Nb", 0.3297, 0.5515, 0.6702], ["O", 0.7548, 0.8734, 0.7183], ["O", 0.4988, 0.6546, 0.2926], ["O", 0.6916, 0.4685, 0.157], ["O", 0.2145, 0.1816, 0.9772], ["O", 0.6105, 0.6677, 0.0575], ["O", 0.6621, 0.842, 0.4966], ["O", 0.6811, 0.5569, 0.8255], ["O", 0.1166, 0.3612, 0.8299], ["O", 0.3403, 0.2165, 0.7738], ["O", 0.707, 0.2025, 0.035], ["Nb", 0.1024, 0.4909, 0.1829], ["Ca", 0.1513, 0.5408, 0.8947], ["O", 0.8863, 0.7369, 0.5451], ["O", 0.3546, 0.2349, 0.1727], ["Nb", 0.2166, 0.7735, 0.0369], ["O", 0.2175, 0.8063, 0.2255], ["O", 0.173, 0.6161, 0.0907], ["O", 0.1874, 0.1198, 0.6132], ["O", 0.9781, 0.4486, 0.4696], ["O", 0.7247, 0.0648, 0.5031], ["O", 0.4488, 0.0628, 0.5261], ["O", 0.0206, 0.1942, 0.7368], ["O", 0.4497, 0.4969, 0.0481], ["O", 0.2332, 0.0057, 0.3898], ["O", 0.4183, 0.6796, 0.7085], ["O", 0.5729, 0.2918, 0.4395], ["O", 0.1248, 0.3386, 0.2576], ["O", 0.4845, 0.1402, 0.966], ["O", 0.4092, 0.966, 0.2118], ["O", 0.3699, 0.9429, 0.7047], ["O", 0.2184, 0.9417, 0.0491], ["Ca", 0.3306, 0.0398, 0.8877], ["Ca", 0.8157, 0.142, 0.6745], ["O", 0.9275, 0.993, 0.5964], ["O", 0.1847, 0.3988, 0.0559], ["O", 0.9434, 0.4968, 0.1729], ["O", 0.1487, 0.9839, 0.8246], ["Ca", 0.2446, 0.7964, 0.7586], ["O", 0.666, 0.8829, 0.1996], ["Ca", 0.5333, 0.8461, 0.3419], ["Ca", 0.8221, 0.312, 0.1593], ["Nb", 0.8245, 0.4159, 0.4958], ["Ca", 0.5422, 0.5149, 0.4471], ["O", 0.7992, 0.2921, 0.8199], ["O", 0.5537, 0.1407, 0.2895], ["O", 0.9215, 0.0092, 0.8262], ["O", 0.881, 0.8994, 0.3664], ["Ca", 0.3888, 0.3358, 0.948], ["O", 0.8335, 0.7559, 0.9109], ["O", 0.8643, 0.7361, 0.1967], ["Nb", 0.8196, 0.88, 0.5193], ["Nb", 0.9558, 0.323, 0.8783], ["O", 0.7727, 0.089, 0.2565]]}, "structure_after_r2scan": {"lattice_angstrom": [[11.111, 0.29, 0.118], [0.29, 11.702, -0.332], [0.118, -0.332, 11.462]], "sites_fractional": [["Nb", 0.1945, 0.2575, 0.707], ["Nb", 0.0658, 0.0138, 0.7014], ["O", 0.7756, 0.5238, 0.4187], ["Ca", 0.4751, 0.2435, 0.5989], ["Ca", 0.5644, 0.0413, 0.1023], ["O", 0.5689, 0.3477, 0.8605], ["Nb", 0.3152, 0.9609, 0.5512], ["Ca", 0.5742, 0.9572, 0.6569], ["O", 0.4879, 0.4269, 0.2791], ["O", 0.5384, 0.4405, 0.6468], ["Nb", 0.5497, 0.561, 0.1608], ["O", 0.3425, 0.2665, 0.4102], ["O", 0.1299, 0.5738, 0.3261], ["Ca", 0.03, 0.054, 0.9983], ["O", 0.1552, 0.1115, 0.2152], ["O", 0.3802, 0.8266, 0.4779], ["O", 0.3391, 0.4923, 0.8287], ["Nb", 0.8249, 0.8951, 0.1955], ["O", 0.8223, 0.2878, 0.36], ["O", 0.3381, 0.7853, 0.9643], ["Ca", 0.8033, 0.6785, 0.7141], ["Nb", 0.2387, 0.9612, 0.2458], ["O", 0.6256, 0.1329, 0.7352], ["O", 0.1071, 0.7468, 0.9158], ["O", 0.1876, 0.6133, 0.6956], ["O", 0.8658, 0.9451, 0.0443], ["O", 0.2632, 0.3625, 0.6181], ["O", 0.1559, 0.8913, 0.6225], ["Ca", 0.7993, 0.6112, 0.0276], ["O", 0.9616, 0.2546, 0.0121], ["Nb", 0.6217, 0.1968, 0.8948], ["O", 0.354, 0.5375, 0.501], ["Ca", 0.4792, 0.6304, 0.9085], ["O", 0.6463, 0.9796, 0.9149], ["Ca", 0.9118, 0.6517, 0.3444], ["Nb", 0.4682, 0.2766, 0.3118], ["Nb", 0.2137, 0.2383, 0.1407], ["Nb", 0.7252, 0.1584, 0.3709], ["O", 0.7488, 0.3062, 0.5932], ["Ca", 0.193, 0.4137, 0.4416], ["O", 0.9322, 0.4789, 0.9131], ["O", 0.8066, 0.4977, 0.6519], ["Nb", 0.7964, 0.9127, 0.8762], ["Nb", 0.6772, 0.4237, 0.7376], ["Ca", 0.3009, 0.6768, 0.3742], ["Nb", 0.3402, 0.5477, 0.673], ["O", 0.7614, 0.8787, 0.7077], ["O", 0.5072, 0.6519, 0.307], ["O", 0.695, 0.4749, 0.1392], ["O", 0.2067, 0.1655, 0.9939], ["O", 0.5987, 0.6739, 0.0672], ["O", 0.663, 0.8516, 0.494], ["O", 0.6695, 0.5599, 0.8266], ["O", 0.1192, 0.3617, 0.8234], ["O", 0.3335, 0.2147, 0.777], ["O", 0.7131, 0.1928, 0.0262], ["Nb", 0.1057, 0.4922, 0.1807], ["Ca", 0.1327, 0.5481, 0.882], ["O", 0.8886, 0.7325, 0.5398], ["O", 0.3788, 0.2416, 0.1609], ["Nb", 0.1969, 0.7704, 0.0475], ["O", 0.252, 0.7938, 0.2259], ["O", 0.162, 0.6135, 0.0849], ["O", 0.1886, 0.1057, 0.6204], ["O", 0.004, 0.3955, 0.5118], ["O", 0.7346, 0.0679, 0.4965], ["O", 0.4414, 0.056, 0.5294], ["O", 0.0178, 0.1948, 0.7405], ["O", 0.4338, 0.5119, 0.06], ["O", 0.2143, 0.9794, 0.4049], ["O", 0.423, 0.674, 0.7172], ["O", 0.5849, 0.2838, 0.4357], ["O", 0.1316, 0.3479, 0.2606], ["O", 0.4782, 0.1557, 0.9589], ["O", 0.3969, 0.9811, 0.2134], ["O", 0.3753, 0.9372, 0.7085], ["O", 0.1337, 0.9207, 0.1005], ["Ca", 0.3337, 0.0492, 0.8765], ["Ca", 0.8174, 0.1461, 0.6689], ["O", 0.9344, 0.9885, 0.5947], ["O", 0.1909, 0.3891, 0.0587], ["O", 0.9429, 0.4987, 0.1738], ["O", 0.1482, 0.982, 0.8382], ["Ca", 0.2458, 0.7949, 0.7693], ["O", 0.6624, 0.8977, 0.2003], ["Ca", 0.5316, 0.846, 0.3412], ["Ca", 0.8208, 0.3244, 0.1555], ["Nb", 0.8428, 0.4042, 0.5004], ["Ca", 0.5565, 0.5127, 0.4481], ["O", 0.7939, 0.3006, 0.8177], ["O", 0.5886, 0.1476, 0.2649], ["O", 0.9158, 0.0147, 0.8236], ["O", 0.8833, 0.8721, 0.3599], ["Ca", 0.3748, 0.3531, 0.9508], ["O", 0.8181, 0.7577, 0.8949], ["O", 0.865, 0.7394, 0.1723], ["Nb", 0.8256, 0.877, 0.5182], ["Nb", 0.9541, 0.3245, 0.8748], ["O", 0.8196, 0.0692, 0.2618]]}, "run_times": ["r²SCAN and HSE06 on the channel's crystal in our DFT code (8 atoms): 26 s on 16 vCPUs (Intel Xeon).", "melt and quench of the insulator on the channel with PET-MAD, 10 runs (214 atoms): 561 to 1,472 s each on 16 vCPUs (AMD EPYC, Intel Xeon).", "r²SCAN relaxation of the stack in our DFT code, 10 runs (214 atoms): 113 to 290 s each on 16 vCPUs (AMD EPYC, Intel Xeon).", "melt, quench and vibrations of the glass with PET-MAD, on its energy's gradient, 6 runs (99 atoms): 2,931 to 3,126 s each on 4 vCPUs (AMD EPYC).", "r²SCAN relaxation of the glass in our DFT code, 6 runs (99 atoms): 154 to 1,970 s each on 16 vCPUs (AMD EPYC, Intel Xeon).", "levels of the glass in our DFT code, once with HSE06 and twice with dielectric-dependent PBE0, 6 runs (99 atoms): 512 to 617 s each on 16 vCPUs (Intel Xeon)."]}